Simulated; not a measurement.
{"formula": "Cu2BeSnTe4", "space_group": "I-4", "property": "electronic permittivity and Born charges", "method": {"name": "HSE06 perturbation theory, with the ions held, on the structure from r²SCAN+rVV10", "program": "dft", "known_error": "In our tests of HSE06 on 19 crystals without moments, the electronic permittivity was typically 2% from the measured one, and at worst 35% too low."}, "notes": ["The structure's stability wasn't tested in HSE06.", "The remaining notes are on the crystal's structure and ground state.", "The ground state's two gaps alone don't show whether spin–orbit coupling has inverted the bands.", "r²SCAN+rVV10 puts Cu's and Ag's filled d levels too high, so such a compound's gap is typically 0.6 to 1.1 eV too narrow, and can close.", "With spin–orbit coupling a gap in r²SCAN+rVV10 is usually too narrow, unless the bands are inverted, so it needn't be nearer the real one than the gap without."], "caution": "Some of these results are doubtful; see the notes after them.", "values": {"electronic_permittivity": null, "refractive_index": null, "principal_refractive_indices": null, "birefringence": null, "reflectance_below_the_gap": null, "electronic_polarisability_Å3_per_formula_unit": null, "electronic_permittivity_tensor": null, "born_charges_e": null}, "structure": {"cell": {"a": 5.992, "c": 11.874}, "sites": [["Cu", "2a", 0, 0, 0], ["Cu", "2c", 0, 0.5, 0.25], ["Be", "2b", 0, 0, 0.5], ["Sn", "2d", 0, 0.5, 0.75], ["Te", "8g", 0.2251, 0.259, 0.3866]], "relaxed_in": "r²SCAN+rVV10", "starting_structure": "a calculated one, made by putting other elements into a structure from the Materials Project or the Crystallography Open Database and relaxing it with the learned potential PET-OMat"}, "ground_state": {"method": "r²SCAN+rVV10", "program": "dft", "energy_above_hull_meV_per_atom": 15, "magnetic_order": "none"}, "notes_on_the_results": {"notes": ["The numbers that follow are only as calculated, and are too unsure to count as results. The response to a field didn't converge with the k-points of our usual mesh, and no finer one was run.", "Electronic permittivity ε∞, with the ions held: 9.35 in the plane of a and b and 9.26 along c, with a mean of 9.32. Well below the gap and above the vibrations, the mean gives a refractive index of 3.053, and the birefringence is 0.015, with the lower index for a field along c.", "Born charges in e, as means over directions: Cu1 +0.77 (principal values +0.55, +0.88 and +0.88), Cu2 +0.79 (principal values +0.63, +0.63 and +1.10), Be +1.47, Sn +2.63, Te −1.42 (principal values −1.86, −1.39 and −0.99).", "Where the gap without exact exchange is narrow or closed, as it is here, HSE06's electronic permittivity can be far off.", "Spin–orbit coupling more than halves the gap in r²SCAN+rVV10, so these values, which leave it out, may be far off."]}, "run_times": {"this_property": ["HSE06 single point (8 atoms, 36 k-points): 16 s on 16 vCPUs (AMD EPYC).", "HSE06 DFPT permittivity and Born charges with their ground state (8 atoms, 36 k-points): 14 min on 16 vCPUs (AMD EPYC).", "Together these used 3.9 vCPU-hours."]}}